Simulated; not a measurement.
{"formula": "C46H26Cl6", "space_group": "P-1", "property": "Bader charges", "method": {"name": "r²SCAN+rVV10, with Bader's analysis of the density", "program": "our DFT code", "known_error": "In our tests on over 100 crystals, our DFT code's and VASP's mean charges of an element differed by 0.01 e in the median, and by about 0.3 e at most, in perchlorates, where our DFT code's match a calculation with all the electrons."}, "notes": ["Sites are numbered by element in the order of the structure's list, and are given only where an element's atoms differ by 0.05 e or more.", "A Bader charge is not an oxidation state: in a salt it's usually smaller, and in an alloy it also counts how the atoms share the space.", "Our own script averages the atoms' charges, and gives any maximum of the density on a bond between two like atoms of a non-metal or metalloid to those atoms."], "caution": "The crystal's structure or ground state is in some doubt; see the notes after the results.", "structure": {"cell": {"a": 8.93, "b": 9.79, "c": 11.288, "alpha": 107.76, "beta": 111.5, "gamma": 91.93}, "sites": [["C", "2i", 0.0381, 0.1464, 0.4092], ["C", "2i", 0.0513, 0.0002, 0.3774], ["C", "2i", 0.0697, 0.6438, 0.5806], ["C", "2i", 0.0737, 0.2517, 0.7416], ["C", "2i", 0.0758, 0.7085, 0.32], ["C", "2i", 0.09, 0.1038, 0.7149], ["C", "2i", 0.0994, 0.3939, 0.5098], ["C", "2i", 0.1086, 0.8016, 0.6438], ["C", "2i", 0.1676, 0.2598, 0.5033], ["C", "2i", 0.1696, 0.5379, 0.5909], ["C", "2i", 0.1867, 0.8458, 0.1025], ["C", "2i", 0.2037, 0.9613, 0.4434], ["C", "2i", 0.2124, 0.8119, 0.4128], ["C", "2i", 0.2376, 0.0511, 0.7696], ["C", "2i", 0.2473, 0.9037, 0.7367], ["C", "2i", 0.3189, 0.2217, 0.5665], ["C", "2i", 0.3344, 0.0755, 0.5385], ["C", "2i", 0.3429, 0.5751, 0.6867], ["C", "2i", 0.3305, 0.3653, 0.1317], ["C", "2i", 0.3832, 0.5871, 0.8215], ["C", "2i", 0.3697, 0.375, 0.2655], ["C", "2i", 0.4677, 0.5959, 0.6444], ["C", "2i", 0.4545, 0.3837, 0.0885], ["H", "2i", 0.0852, 0.5939, 0.2976], ["H", "2i", 0.1058, 0.8463, 0.1546], ["H", "2i", 0.1788, 0.335, 0.8104], ["H", "2i", 0.204, 0.3425, 0.0614], ["H", "2i", 0.2739, 0.3585, 0.2999], ["H", "2i", 0.2865, 0.5747, 0.8557], ["H", "2i", 0.3269, 0.778, 0.461], ["H", "2i", 0.3465, 0.1292, 0.8406], ["H", "2i", 0.3628, 0.8704, 0.7825], ["H", "2i", 0.4229, 0.3036, 0.6402], ["H", "2i", 0.4508, 0.0469, 0.5907], ["H", "2i", 0.4367, 0.5885, 0.5401], ["H", "2i", 0.4257, 0.3754, -0.0157], ["Cl", "2i", 0.0665, 0.8099, 0.9288], ["Cl", "2i", 0.3045, 0.7059, 0.1239], ["Cl", "2i", 0.311, 0.0184, 0.1751]], "relaxed_in": "r²SCAN+rVV10", "starting_structure": "a measured one from the Crystallography Open Database"}, "values": {"mean_charges_e": {"C": -0.01, "H": 0.06, "Cl": -0.19}, "charges_of_unlike_sites_e": {"C1": -0.02, "C2": -0.02, "C3": -0.02, "C4": -0.06, "C5": -0.02, "C6": -0.01, "C7": -0.02, "C8": -0.04, "C9": -0.04, "C10": 0.01, "C11": 0.37, "C12": 0.0, "C13": -0.04, "C14": -0.04, "C15": 0.0, "C16": -0.02, "C17": -0.04, "C18": -0.02, "C19": -0.03, "C20": -0.04, "C21": -0.05, "C22": -0.05, "C23": -0.05, "H1": 0.05, "H2": 0.17, "H3": 0.04, "H4": 0.06, "H5": 0.05, "H6": 0.05, "H7": 0.05, "H8": 0.06, "H9": 0.07, "H10": 0.06, "H11": 0.06, "H12": 0.05, "H13": 0.04}, "mean_basin_volumes_Å3": {"C": 10.3, "H": 6.8, "Cl": 30.3}}, "ground_state": {"method": "r²SCAN+rVV10", "program": "our DFT code", "energy_above_hull_meV_per_atom": 183, "magnetic_order": "none"}, "notes_on_the_results": {"notes": ["The basins leave out 3% of the cell, where the density is under 0.001 electrons per bohr³.", "The remaining notes are on the crystal's structure and ground state.", "In r²SCAN+rVV10, a gap as narrow as this crystal's is often half the real one, or less."]}, "run_times": {"this_property": ["Our DFT code, r²SCAN+rVV10 single point with Bader charges (78 atoms, 48 k-points): 2.2 min on 16 vCPUs (Intel Xeon)."]}}